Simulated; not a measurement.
{"formula": "Zn(NH3)CO3", "space_group": "Pna2_1", "property": "Seebeck coefficient against doping and temperature", "of": {"carriers": "electrons"}, "method": {"name": "Boltzmann equation at a constant relaxation time, on r²SCAN's bands with spin–orbit coupling and without rVV10", "program": "The DFT code and BoltzTraP2 26.3.1", "known_error": "In our only tests with gaps over 1 eV in r²SCAN, on three oxides and TiCoSb, whose gaps reach 2.2 eV, it fell short of all 14 measured coefficients, typically by a third. Our checks add no k-points between the lines that a note describes, so a value can occasionally be off by several times what they show, above all where many bands cross near an edge, as in a supercell."}, "notes": ["Each mass is that of one parabolic band with as many electrons and the same conductivity or Seebeck coefficient.", "The values without an axis are for grains of all orientations side by side.", "While one sign of carrier conducts, the coefficient depends on how the relaxation time changes with energy, and not on its length. The second set of values has scattering in proportion to the density of states, which in doped crystals missed measurements by more, nearly always falling short, and sometimes had the wrong sign.", "The highest power factor is sought among the dopings of 10¹⁷ to 10²¹ per cm³ that give the coefficient the carriers' own sign, and leave the Fermi level within 0.5 eV of the gap.", "Doping only moves the Fermi level in the static crystal's bands, which is crude at 10²¹ per cm³. Phonon drag and polarons are left out, and whether the crystal can be so doped or so heated isn't calculated.", "The remaining notes are on the crystal's structure and ground state.", "The gap in r²SCAN+rVV10 is typically 20 to 30% too narrow, by our tests."], "values": {"net_doping_per_cm3": [1e+18, 1e+19, 1e+20, 1e+21], "seebeck_coefficient_microvolt_per_K": {"300 K": [-431, -238, -83, null], "600 K": [-521, -325, -145, null], "900 K": [-574, -377, -189, null]}, "seebeck_coefficient_with_scattering_by_density_of_states_microvolt_per_K": {"300 K": [-386, -197, -56, null], "600 K": [-475, -280, -107, null], "900 K": [-526, -330, -146, null]}, "seebeck_coefficient_by_axis_microvolt_per_K": {"a": {"300 K": [null, null, null, null], "600 K": [null, -325, -145, null], "900 K": [-575, -378, -190, null]}, "b": {"300 K": [-431, -238, -82, null], "600 K": [-521, -325, -144, null], "900 K": [-574, -377, -189, null]}, "c": {"300 K": [null, null, -83, null], "600 K": [null, null, -145, null], "900 K": [-574, -377, -189, null]}}, "conductivity_over_relaxation_time_1e18_per_ohm_m_s": {"300 K": [null, null, 4.4, null], "600 K": [0.044, 0.44, 4.4, null], "900 K": [0.044, 0.43, 4.3, null]}, "conductivity_over_relaxation_time_by_axis_1e18_per_ohm_m_s": {"a": {"300 K": [null, null, 5.2, null], "600 K": [null, 0.52, 5.1, null], "900 K": [0.051, 0.51, 5.0, null]}, "b": {"300 K": [0.042, 0.42, 4.1, null], "600 K": [0.041, 0.41, 4.0, null], "900 K": [0.04, 0.4, 3.9, null]}, "c": {"300 K": [null, null, 4.1, null], "600 K": [null, null, 4.0, null], "900 K": [0.04, 0.4, 3.9, null]}}, "fermi_level_above_the_conduction_band_bottom_eV": {"300 K": [-0.06, 0.0, 0.12, null], "600 K": [-0.18, -0.06, 0.1, null], "900 K": [-0.32, -0.14, 0.07, null]}, "conductivity_mass_in_electron_masses": {"300 K": [null, null, 0.64, null], "600 K": [0.63, 0.63, 0.65, null], "900 K": [0.65, 0.65, 0.66, null]}, "seebeck_mass_in_electron_masses": {"300 K": [0.62, 0.62, 0.62, null], "600 K": [0.62, 0.62, 0.62, null], "900 K": [0.62, 0.62, 0.63, null]}, "highest_power_factor_over_relaxation_time_1e10_W_per_m_K2_s": {"300 K": null, "600 K": 9.2, "900 K": 17}, "doping_at_that_power_factor_per_cm3": {"300 K": null, "600 K": 1e+20, "900 K": 2e+20}, "seebeck_coefficient_at_that_power_factor_microvolt_per_K": {"300 K": null, "600 K": -132, "900 K": -133}, "gap_of_these_bands_eV": 4.42}, "structure": {"cell": {"a": 9.197, "b": 7.544, "c": 5.256}, "sites": [["Zn", "4a", 0.1426, 0.1825, 0], ["C", "4a", 0.122, 0.8616, 0.2578], ["O", "4a", 0.0148, 0.1065, 0.7241], ["O", "4a", 0.1606, 0.7188, 0.3731], ["O", "4a", 0.218, 0.9687, 0.1745], ["N", "4a", 0.0607, 0.3455, 0.2605], ["H", "4a", 0.0446, 0.6304, 0.7112], ["H", "4a", 0.0612, 0.2818, 0.4321], ["H", "4a", 0.11, 0.4654, 0.2861]], "relaxed_in": "r²SCAN+rVV10", "starting_structure": "a calculated one from the Materials Project"}, "ground_state": {"method": "r²SCAN+rVV10", "program": "dft", "energy_above_hull_meV_per_atom": 3, "magnetic_order": "none"}, "notes_on_the_results": {"notes": ["The bands have a gap of 4.42 eV, against a gap of 4.42 eV without spin–orbit coupling. Without spin–orbit coupling the ground state has a narrower gap, of 4.32 eV, but these bands' own was kept.", "Within 0.3 eV of their bottom, the conduction bands have minima at Γ (one valley).", "The sums count the calculated bands' states within 1.2 eV of the band edges, with BoltzTraP2's limit on the Fermi function's argument (fd._FD_XMAX) set to 60. For the second set, our script finds the mean squared velocity at each energy in bins of 0.005 meV, on up to eight randomly shifted k-meshes.", "BoltzTraP2 interpolated the bands from 309 k-points that symmetry leaves distinct, and misses further points near the edges by about 1 meV. The crystal's lattice planes lie up to 9.2 Å apart, so each k-point near a band edge was put on a line of 12 across the zone, at right angles to those planes. As a check, the sums were repeated with lines of half as many, and with a Fourier series that is smoother from one line to the next, each time with other random shifts. That changes the given tables of Seebeck coefficients and conductivities by 5% or less, with a coefficient's size taken as at least 86 μV/K and at most 500. Any that it changes by over 5%, or doesn't give, is null, as is an axis's coefficient wherever its conductivity is. So is any mass or power factor that rests on one, or itself changes by over 10%, or whose best doping isn't settled.", "A Seebeck coefficient is also null where the Fermi level would lie over 0.5 eV beyond the gap, which wasn't calculated."]}, "run_times": {"this_property": ["r²SCAN single point (36 atoms, 45 k-points): 16 s on 4 vCPUs (AMD EPYC).", "r²SCAN single point (36 atoms, 120 k-points): 16 s on 16 vCPUs (AMD EPYC).", "r²SCAN single point with band energies (36 atoms, 45 k-points, bands at 54 k-points): 19 s on 16 vCPUs (AMD EPYC).", "r²SCAN single point with band energies (36 atoms, 45 k-points, bands at 4 k-points): 25 s on 4 vCPUs (AMD EPYC).", "r²SCAN+SOC single point with band energies, 3 runs (36 atoms, 45 k-points): from 16 s (bands at 25 k-points) to 72 s (bands at 68 k-points) on 16 vCPUs, summing to 2.2 min.", "r²SCAN+SOC single point with band energies (36 atoms, 45 k-points, bands at 212 k-points): 12 min on 16 vCPUs (Intel Xeon).", "BoltzTraP2, band interpolation and Boltzmann transport, 3 runs (36 atoms, 20 bands): from 27 s (309 irreducible k-points) to 30 s (208 irreducible k-points) on 4 vCPUs (AMD EPYC), summing to 84 s.", "BoltzTraP2, band interpolation and search for valleys (36 atoms, 20 bands, 103 irreducible k-points): 2 s on 4 vCPUs (AMD EPYC).", "Together these used 4.1 vCPU-hours."]}}